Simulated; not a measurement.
{"formula": "Mg3InSn2", "space_group": "Cmmm", "property": "electric field gradients and quadrupole couplings", "method": {"name": "r²SCAN", "program": "dft", "known_error": "In our tests on 74 crystals, 83 quadrupole couplings of various elements lay typically 10% from the measured ones, and within 25% four times in five, though small ones can be far off."}, "notes": ["The gradients are for atoms at rest. Vzz is the tensor's principal value of largest size. A coupling is the size of eQVzz/h, for the isotope's tabulated quadrupole moment Q (Stone, IAEA, INDC(NDS)-0833, 2021). A site's number counts its element's sites in the structure's order.", "Spin–orbit coupling is left out, which can move the gradients at and beside In and Sn. In our tests it moved some heavy elements' by next to nothing, and Bi's in Bi₂Se₃ by over half.", "The remaining notes are on the crystal's structure and ground state.", "r²SCAN puts grey tin, the reference for Sn, about 0.1 eV per atom too far below white tin, the metal (against the real difference in Mehl et al., arXiv:2010.07168). So a metal's formation energy can be about 0.1 eV too high for each Sn atom, as our fit to measured intermetallics also finds, with a wide scatter. That changes its energy above the hull only where elemental Sn is a competing phase."], "caution": "Some of these results are doubtful; see the notes after them.", "values": {"sites": {"Mg1": {"Vzz_1e21_V_per_m2": -0.07, "asymmetry": 0.39, "isotope": "25Mg", "quadrupole_coupling_size_MHz": 0.336, "highest_NQR_line_MHz": 0.098}, "Mg2": {"Vzz_1e21_V_per_m2": 0.05, "asymmetry": 0.91, "isotope": "25Mg", "quadrupole_coupling_size_MHz": 0.253, "highest_NQR_line_MHz": 0.068}, "In": {"Vzz_1e21_V_per_m2": -4.49, "asymmetry": 0.02, "Vzz_axis": "along c", "isotope": "115In", "quadrupole_coupling_size_MHz": 83.9, "highest_NQR_line_MHz": 14.0}, "Sn": {"Vzz_1e21_V_per_m2": -11.1, "asymmetry": 0.02}}}, "structure": {"cell": {"a": 4.66, "b": 13.923, "c": 4.286}, "sites": [["Mg", "2a", 0, 0, 0], ["Mg", "4i", 0, 0.3327, 0], ["In", "2c", 0.5, 0, 0.5], ["Sn", "4j", 0, 0.1638, 0.5]], "relaxed_in": "r²SCAN", "starting_structure": "a calculated one from the Alexandria database"}, "ground_state": {"method": "r²SCAN", "program": "dft", "energy_above_hull_meV_per_atom": 93, "magnetic_order": "none"}, "notes_on_the_results": {"notes": ["By Löwdin's projections, In's p orbital along the axis of Vzz holds 1.11 electrons, and the two across it 0.82 each on average. These counts move charge from anions to cations, so they compare only between sites with like neighbours, and to about 0.03 electron. In our tests such counts followed large changes of a gradient, but not always those of about 10%.", "At Mg1, Mg2 and Sn, a coarser mesh of k-points may change the gradient by up to a quarter, or by 0.04 × 10²¹ V/m² where it is small.", "Where the asymmetry is near 1, Vzz's sign and axis say little."]}, "run_times": {"this_property": ["r²SCAN single point with electric field gradients (6 atoms, 2,808 k-points): 15 s on 16 vCPUs (AMD EPYC).", "r²SCAN single point with electric field gradients (6 atoms, 1,350 k-points): 28 s on 4 vCPUs (AMD EPYC).", "r²SCAN single point (6 atoms, 648 k-points): 21 s on 4 vCPUs (AMD EPYC).", "Together these used 7.3 vCPU-minutes."]}}